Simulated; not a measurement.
{"material": "amorphous Si₅₀Al₃₅Sr₁₅ oxynitride with 11% N", "nominal_atomic_percent": {"Al": 13.53, "N": 6.75, "O": 54.61, "Si": 19.32, "Sr": 5.8}, "how_its_cells_were_made": "The learned potential PET-MAD-S 1.6 cooled 6 melts of about 99 atoms (starting temperature 3800 to 4500 K) at 84 to 98 K/ps, with its pressure corrected to DFT's, to 45% of their starting temperature, and then to 300 K in a few ps. VASP, in r²SCAN+rVV10 without spin, then relaxed each glass's atoms and volume at 0 K. Springs kept the hot anions from pairing. So fast a quench leaves more disorder than a real glass has, and the composition may really crystallise or unmix.", "cell": "Number 1 of 6. One cell's values scatter about the glass's.", "atoms_in_the_cell": {"Al": 13, "N": 7, "O": 53, "Si": 19, "Sr": 6}, "structure": {"method": "A learned potential's quench, last relaxed in r²SCAN+rVV10 by our DFT code.", "cubic_cell_side_angstrom": 10.952, "positions_angstrom": {"Al": [[9.89, 7.05, 4.25], [1.52, 8.88, 8.76], [1.79, 7.88, 1.46], [0.44, 10.63, 6.49], [1.41, 1.23, 8.34], [8.72, 6.78, 1.28], [0.8, 5.04, 1.32], [8.21, 2.72, 5.08], [5.41, 2.67, 6.69], [7.29, 5.0, 6.97], [6.07, 3.56, 10.43], [10.91, 6.4, 10.41], [6.02, 10.88, 10.42]], "N": [[0.85, 1.45, 6.58], [10.43, 4.55, 9.85], [6.01, 3.91, 1.28], [7.61, 3.74, 3.65], [4.32, 6.19, 1.37], [1.8, 6.21, 0.26], [0.36, 3.27, 1.21]], "O": [[3.2, 5.08, 7.61], [9.56, 7.57, 5.88], [8.75, 5.39, 7.86], [3.31, 8.73, 1.11], [8.0, 9.36, 4.73], [2.89, 5.61, 4.99], [3.97, 8.15, 5.49], [4.91, 1.04, 6.48], [3.68, 9.89, 7.26], [0.3, 5.98, 4.61], [8.15, 1.06, 4.58], [9.79, 10.11, 6.48], [5.05, 0.39, 0.89], [1.66, 4.61, 2.86], [2.81, 9.51, 9.78], [4.19, 10.56, 3.22], [1.92, 8.01, 7.26], [0.27, 7.78, 9.34], [5.54, 10.95, 8.74], [0.91, 2.05, 9.79], [0.83, 10.43, 8.28], [4.02, 3.38, 5.79], [10.54, 8.35, 3.4], [6.79, 10.45, 2.78], [4.31, 4.77, 10.03], [10.45, 6.21, 1.26], [9.39, 2.06, 10.47], [7.82, 10.83, 10.74], [0.62, 2.54, 4.09], [7.86, 1.92, 1.65], [7.76, 8.73, 7.41], [8.64, 6.33, 3.21], [2.45, 1.94, 2.44], [5.5, 9.11, 10.44], [7.03, 3.27, 6.4], [9.73, 3.25, 5.8], [3.87, 7.2, 9.79], [5.79, 5.67, 7.75], [9.46, 10.58, 2.74], [7.06, 6.41, 1.01], [3.14, 1.2, 8.52], [6.62, 1.9, 10.3], [1.75, 9.92, 5.48], [9.01, 6.6, 10.21], [1.34, 3.99, 6.22], [5.18, 3.27, 8.36], [2.1, 7.21, 3.04], [6.02, 5.88, 3.29], [0.66, 9.3, 1.31], [5.66, 1.85, 3.07], [9.09, 8.51, 1.15], [7.46, 4.38, 9.81], [7.45, 5.82, 5.47]], "Si": [[7.43, 5.39, 3.93], [8.02, 1.47, 0.1], [3.52, 6.02, 10.93], [10.75, 2.98, 10.55], [5.41, 0.34, 2.49], [1.74, 5.92, 3.91], [0.31, 2.76, 5.7], [6.78, 2.91, 2.42], [5.83, 5.57, 1.65], [1.23, 2.91, 2.62], [2.9, 4.46, 6.13], [4.6, 4.78, 8.4], [4.3, 0.34, 7.82], [10.16, 9.23, 2.14], [8.83, 5.12, 9.47], [8.73, 8.95, 6.15], [2.81, 8.92, 6.22], [3.97, 8.66, 10.56], [8.12, 10.67, 3.72]], "Sr": [[0.1, 6.1, 7.14], [4.65, 8.08, 3.21], [5.51, 8.18, 7.64], [3.08, 1.1, 4.67], [8.98, 9.07, 9.55], [2.5, 0.32, 0.71]]}}, "density": {"method": "The volume that VASP's r²SCAN+rVV10 gave after the learned potential's quench.", "known_error": "It was 4% from the measured density (root mean square) in 45 oxide glasses and dense films.", "g_per_cm3": 2.98}, "thermal_conductivity": {"method": "Calculated by the harmonic theory of Allen and Feldman, in r²SCAN+rVV10 without spin, by our plane-wave PAW DFT code. That relaxed the cell's atoms again at its volume, to 0.003 eV/Å, and found its force constants by perturbation theory, at 500 eV and Γ. They were interpolated to 4×4×4 wavevectors, with the long-ranged forces of the Born charges. A mode's diffusivity sums its couplings to the others by the heat flux, and we gave that sum's delta function a Gaussian's standard deviation of 1.5 meV, which is four spacings of the lower half of the modes. The modes have Bose–Einstein statistics, and the structure is frozen at every temperature. Anharmonicity, the long free paths of sound waves, any electrons' heat and a film's interfaces are left out.", "known_error": "It usually reads low, and it failed its check on films. For about 55 bulk oxide glasses at room temperature, it gave a median 0.8 of the measured value, and 0.65 to 1.1 for eight in ten. About a quarter of those were measured as diffusivities, which we multiplied by our own heat capacities. For 19 oxide and nitride films the median was 0.8 too, but that range was 0.5 to 1.6, and it predicted the changes between one laboratory's films no better than assuming none. In–Zn and In–Ga–Zn oxides read 0.45 to 0.75, and no oxide of Hf or Zr could be checked. Other temperatures are nearly unchecked, and the cold values can be much lower still, as Si₃N₄'s was at 100 K.", "at_300_k_w_per_m_k": 0.84, "along_x_y_and_z_at_300_k_w_per_m_k": [0.869, 0.78, 0.87], "by_temperature_w_per_m_k": {"100 K": 0.406, "150 K": 0.57, "200 K": 0.688, "250 K": 0.775, "300 K": 0.84, "400 K": 0.928, "500 K": 0.981, "600 K": 1.02}}, "dielectric_response": {"method": "Perturbation theory in r²SCAN+rVV10 by our DFT code, on a shifted 2×2×2 mesh, with the ions' part from the harmonic modes at Γ. One soft mode can dominate that part in a cell.", "known_error": "These weren't themselves checked against measurements. In 356 oxide cells both constants were a median 2% above those of a method in VASP, whose static constant erred by about 25% against measured oxides. That one was 1.6 to 1.8 times too high for five of nine films with much La or Zr, and only 0.4 to 0.6 of the four highest measured constants, those of Nb₂O₅, SrTa₂O₆, LaLuO₃ and a bismuth borate.", "electronic_dielectric_constant": 2.64, "static_dielectric_constant": 7.39, "mean_born_charges_e": {"Al": 2.66, "N": -2.07, "O": -1.76, "Si": 3.08, "Sr": 2.48}}, "run_times": ["r²SCAN+rVV10 relaxation, perturbation theory with a field and Allen–Feldman sums in our DFT code (98 atoms): 417 s on 16 vCPUs (AMD EPYC)."]}